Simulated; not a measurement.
{"formula": "TaV2Mo2", "space_group": "R-3m", "property": "electric field gradients and quadrupole couplings", "method": {"name": "r²SCAN", "program": "dft", "known_error": "In our tests on 74 crystals, 83 quadrupole couplings of various elements lay typically 10% from the measured ones, and within 25% four times in five, though small ones can be far off."}, "notes": ["The gradients are for atoms at rest. Vzz is the tensor's principal value of largest size. A coupling is the size of eQVzz/h, for the isotope's tabulated quadrupole moment Q (Stone, IAEA, INDC(NDS)-0833, 2021).", "Spin–orbit coupling is left out, which can move the gradients at and beside Ta. In our tests it moved some heavy elements' by next to nothing, and Bi's in Bi₂Se₃ by over half."], "caution": "Some of these results are doubtful; see the notes after them.", "values": {"sites": {"Ta": {"Vzz_1e21_V_per_m2": -1.59, "asymmetry": 0.0, "isotope": "181Ta", "quadrupole_coupling_size_MHz": 122, "highest_NQR_line_MHz": 26.2}, "V": {"Vzz_1e21_V_per_m2": 0.3, "asymmetry": 0.0, "Vzz_axis": "along c (along its bonds to Mo and Ta)", "isotope": "51V", "quadrupole_coupling_size_MHz": 0.379, "highest_NQR_line_MHz": 0.081}, "Mo": {"Vzz_1e21_V_per_m2": -2.53, "asymmetry": 0.0, "isotope": "95Mo", "quadrupole_coupling_size_MHz": 1.35, "highest_NQR_line_MHz": 0.404}}}, "structure": {"cell": {"a": 4.354, "c": 13.827}, "sites": [["Ta", "3a", 0, 0, 0], ["V", "6c", 0, 0, 0.2052], ["Mo", "6c", 0, 0, 0.4044]], "relaxed_in": "r²SCAN", "starting_structure": "a calculated one from the Alexandria database"}, "ground_state": {"method": "r²SCAN", "program": "dft", "energy_above_hull_meV_per_atom": 46, "magnetic_order": "none"}, "notes_on_the_results": {"notes": ["At V, a coarser mesh of k-points changes the gradient by 15%.", "By Löwdin's projections, V's d orbitals hold 3.88 electrons, and dxy + dx²−y² − (dxz + dyz)/2 − dz² is +0.06, with z along the axis of Vzz. These counts move charge from anions to cations, so they compare only between sites with like neighbours, and to about 0.03 electron. A positive imbalance makes Vzz more positive, but uneven p orbitals, which aren't counted, often outweigh it.", "At Ta and Mo, a coarser mesh of k-points may change the gradient by up to a quarter, or by 0.04 × 10²¹ V/m² where it is small."]}, "run_times": {"this_property": ["r²SCAN single point with electric field gradients (5 atoms, 5,400 k-points): 10 s on 16 vCPUs (AMD EPYC).", "r²SCAN single point with electric field gradients (5 atoms, 2,700 k-points): 19 s on 4 vCPUs (AMD EPYC).", "r²SCAN single point (5 atoms, 1,600 k-points): 16 s on 4 vCPUs (AMD EPYC).", "Together these used 5.0 vCPU-minutes."]}}